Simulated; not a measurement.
{"formula": "Zr4TaIn3", "space_group": "I4/mmm", "property": "relaxed structure and formation energy", "method": {"name": "r²SCAN", "program": "dft", "known_error": "On alloys and other crystals with few anions or none in our tests, it missed measured formation enthalpies by 0.05 eV per atom and volumes by 1.5% on average. Its competing phases and elements may have used any of our builds. Put on one zero, their energies agreed within 0.13 meV per atom in nine of ten, but about one magnetic run in fifty ended in another state."}, "notes": ["The values with spin–orbit coupling rest on a further run, with no atom moved. All the others leave it out.", "The hull is built from a list of measured and predicted phases of these elements, in the same method. Most of those were relaxed by a learned potential and then loosely by DFT, which in a few left the potential's cell as it was.", "In our tests the cohesive energies of 22 transition metals missed by 0.4 eV per atom on average, and a compound carries its elements' errors in proportion.", "The states at the Fermi level are averaged over about 0.1 eV.", "A label such as In1 counts that element's sites, in the structure's order.", "The formation energy is relative to ω-Zr (lower in r²SCAN than its usual form), bcc Ta and tetragonal In.", "Our list of phases has no other structure of this formula, so none was compared."], "values": {"formation_energy_eV_per_atom": -0.293, "energy_above_hull_meV_per_atom": 59, "cohesive_energy_eV_per_atom": 5.03, "band_gap_eV": 0.0, "states_at_fermi_level_per_eV_per_atom": 0.33, "unenhanced_sommerfeld_coefficient_mJ_per_K2_per_mol_of_atoms": 0.79, "density_g_per_cm3": 8.58, "volume_Å3_per_atom": 21.54, "magnetic_order": "none", "formation_energy_with_spin_orbit_eV_per_atom": -0.295, "band_gap_with_spin_orbit_eV": 0.0, "states_at_fermi_level_with_spin_orbit_per_eV_per_atom": 0.34, "dimensions_of_bonding": 3, "is_polar": false, "nearest_neighbours_Å": {"Zr–In": 3.0, "Zr–Ta": 3.0}, "neighbours": {"Zr": "2 Ta at 3.00 Å, 6 In (2 at 3.00, 2 at 3.03 and 2 at 3.14 Å) and 5 Zr (4 at 3.42 and 1 at 3.54 Å)", "Ta": "8 Zr at 3.00 Å and 4 In at 3.42 Å", "In1": "8 Zr at 3.00 Å and 4 Ta at 3.42 Å", "In2": "8 Zr (4 at 3.03 and 4 at 3.14 Å) and 4 In at 3.42 Å"}, "lowest_mixture_of_other_formulas": [{"formula": "Zr5In3", "space_group": "I4/mcm", "share_of_atoms": 0.5, "formation_energy_eV_per_atom": -0.375, "structure_is_by_analogy": true}, {"formula": "ZrIn", "space_group": "P4/mmm", "share_of_atoms": 0.375, "formation_energy_eV_per_atom": -0.434, "structure_is_from": "the Materials Project"}, {"formula": "Ta", "space_group": "P-42_1m", "share_of_atoms": 0.125, "formation_energy_eV_per_atom": -0.01, "lies_below_the_elements_reference": true, "structure_is_from": "the Materials Project"}], "energy_above_that_mixture_meV_per_atom": 59}, "structure": {"cell": {"a": 4.833, "c": 14.754}, "sites": [["Zr", "8g", 0, 0.5, 0.1201], ["Ta", "2a", 0, 0, 0], ["In", "2b", 0, 0, 0.5], ["In", "4e", 0, 0, 0.2443]], "relaxed_in": "r²SCAN", "before_relaxation": {"source": "a calculated one from the Alexandria database", "space_group": "I4/mmm", "cell": {"a": 4.763, "c": 15.317}, "sites": [["Zr", "8g", 0, 0.5, 0.1194], ["Ta", "2a", 0, 0, 0], ["In", "2b", 0, 0, 0.5], ["In", "4e", 0, 0, 0.2462]]}}, "notes_on_the_results": {"notes": ["DFT reaches this structure both by itself and after a learned potential has taken the relaxation's first steps. No distortion of lower symmetry was looked for, except any that an order of spins or orbitals brings, so the crystal may be unstable against one.", "No lower state came from starting with parallel spins."]}, "run_times": {"relaxation_and_ground_state": ["The learned potential PET-MAD, first guess at the structure, which DFT may not use (8 atoms): 13 s on 4 vCPUs (AMD EPYC).", "r²SCAN single point, 6 runs (8 atoms): from 7 s (200 k-points, light settings) to 14 s (200 k-points, spin-polarised, light settings) on 4 vCPUs (AMD EPYC), summing to 65 s.", "r²SCAN relaxation, 3 runs (8 atoms): from 12 s (243 k-points, 2 steps) to 29 s (243 k-points, 11 steps) on 4 vCPUs (AMD EPYC), summing to 53 s.", "r²SCAN single point with band energies (8 atoms, 256 k-points, bands at 128 k-points): 22 s on 4 vCPUs (AMD EPYC).", "r²SCAN single point with density of states (8 atoms, 147 k-points, 1,176-point k-mesh for the density of states): 14 s on 4 vCPUs (AMD EPYC).", "r²SCAN+SOC single point with density of states (8 atoms, 147 k-points, 1,176-point k-mesh for the density of states): 17 s on 16 vCPUs (AMD EPYC).", "Together these used 16 vCPU-minutes."]}}